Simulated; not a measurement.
{"formula": "RbPtTeO6", "space_group": "P312", "property": "orbital make-up of the electronic states", "method": {"name": "r²SCAN, with Löwdin's projections of the states", "program": "our DFT code", "known_error": "In our tests on 61 crystals, our DFT code and VASP agreed within 0.05 eV on a centre and 1 point on a share nine times in ten, but another choice of orbitals often changes a share by 10 to 60% of itself, and typically moves a centre by 0.1 eV, or by 0.3 for an early metal's d and 0.7 for a metal's p."}, "notes": ["Our DFT code projects the states on free atoms' orbitals, made orthogonal by Löwdin's method, and our own script averages over energy, so counts and shares are approximate.", "A shell's centre is the mean energy of the middle 80% of its filled states, over all its element's atoms, and its marks are the means around their 10% and 90% points. Its count includes its share of the bonds, so a formally empty shell has one too.", "What a shell has below the lowest energy that is counted, as in the 2s bands of N, O and F, is left out, so its count can be short.", "Energies are from the Fermi level, and states are counted down to −12 eV, or −17 for Rb 4p and Te 5s. A shell may have gaps between its marks, so its centre is a mean and needn't be a level. Weight in a distant band can pull a mark far out, and the centre too.", "Densities of states are of both spins, and are converged to about 5%, except beside narrow peaks and in dips. Those at the Fermi level are averaged over about 0.1 eV, so beside a steep edge they take in its tail.", "The empty d shell of Rb isn't projected on, though those of Ca, Sr and Ba are. So the other atoms' figures take in part of that weight, and can read up to about a fifth higher than they would beside one of those three.", "The rest of the states lies in shells that aren't named, such as most elements' outer s, or in no orbital, as between the atoms. Most metals' empty p shells aren't projected on, so their neighbours' counts and shares take in part of that weight.", "These states are calculated without spin–orbit coupling, which would split Pt 5d, Rb 4p and Te 5p.", "The remaining notes are on the crystal's structure and ground state.", "The ground state's two gaps alone don't show whether spin–orbit coupling has inverted the bands.", "Without a U, r²SCAN can turn an insulating oxide or halide with moments into a metal.", "r²SCAN can give a metal moments that are too large, or that the real one lacks, and can choose the wrong order."], "caution": "The crystal's structure or ground state is in some doubt; see the notes after the results.", "structure": {"cell": {"a": 5.213, "c": 6.41}, "sites": [["Rb", "1a", 0, 0, 0], ["Pt", "1d", "1/3", "2/3", 0.5], ["Te", "1f", "2/3", "1/3", 0.5], ["O", "6l", 0.3783, 0.0047, 0.6696]], "relaxed_in": "r²SCAN", "starting_structure": "a calculated one from the Alexandria database"}, "values": {"filled_shells": {"Rb 4p": {"electrons_per_atom": 6.0, "centre_eV": -8.64, "lower_mark_eV": -8.7, "upper_mark_eV": -8.3}, "Pt 5d": {"electrons_per_atom": 7.3, "centre_eV": -4.39, "lower_mark_eV": -6.9, "upper_mark_eV": -0.5}, "Te 5s": {"electrons_per_atom": 0.8, "centre_eV": -9.82, "lower_mark_eV": -10.3, "upper_mark_eV": -5.8}, "Te 5p": {"electrons_per_atom": 1.3, "centre_eV": -5.73, "lower_mark_eV": -7.2, "upper_mark_eV": -2.7}, "O 2p": {"electrons_per_atom": 4.9, "centre_eV": -3.15, "lower_mark_eV": -6.6, "upper_mark_eV": -1.0}}, "states_at_the_fermi_level_per_eV_per_atom": 0.11, "mean_states_per_eV_per_atom_in_ranges_from_the_fermi_level": {"−1.5 to 0 eV": 0.52, "−0.3 to 0 eV": 0.37, "0 to 0.3 eV": 0.35, "0 to 1.5 eV": 0.074}, "shares_at_the_fermi_level_percent": {"O 2p": 61, "Pt 5d": 35, "Te 5p": 1, "the rest": 2}, "states_at_the_fermi_level_per_eV_per_atom_of_its_element": {"Pt 5d": 0.33, "Te 5s": 0.001, "Te 5p": 0.014, "O 2p": 0.097}}, "ground_state": {"method": "r²SCAN", "program": "our DFT code", "energy_above_hull_meV_per_atom": 40, "magnetic_order": "ferromagnetic", "kind_of_order_is_decided_in_this_method": false}, "notes_on_the_results": {"notes": ["Within 1.5 eV of the Fermi level the density of states, per eV and atom and averaged over about 0.1 eV, is highest (1.24) at the lower end of that range. Within 1.5 eV of the Fermi level it is lowest (0.000) at +1.45 eV.", "The remaining notes are on the crystal's structure and ground state.", "The magnetic order is undecided, since the lowest states are too close to rank with confidence.", "A distortion to a lower symmetry strains the crystal by up to 1.7% and shifts atoms by up to 0.04 Å, which is averaged out in the structure that is given."]}, "run_times": {"this_property": ["Our DFT code, r²SCAN single point with density of states (9 atoms, 384 k-points, 2,250-point k-mesh for the density of states, spin-polarised): 76 s on 16 vCPUs (AMD EPYC)."]}}